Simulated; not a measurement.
{"formula": "CdSn2O2BrCl", "space_group": "Cm", "property": "electric field gradients and quadrupole couplings", "method": {"name": "r²SCAN+rVV10", "program": "dft", "known_error": "In our tests on 74 crystals, 83 quadrupole couplings of various elements lay typically 10% from the measured ones, and within 25% four times in five, though small ones can be far off."}, "notes": ["The gradients are for atoms at rest. Vzz is the tensor's principal value of largest size. A coupling is the size of eQVzz/h, for the isotope's tabulated quadrupole moment Q (Stone, IAEA, INDC(NDS)-0833, 2021). A site's number counts its element's sites in the structure's order.", "Spin–orbit coupling is left out, which can move the gradients at and beside Sn. In our tests it moved some heavy elements' by next to nothing, and Bi's in Bi₂Se₃ by over half.", "The remaining notes are on the crystal's structure and ground state.", "The gap of an oxide of Zn, Cd, In or tetravalent Sn in r²SCAN+rVV10 is often half the real one."], "caution": "Some of these results are doubtful; see the notes after them.", "structure": {"cell": {"a": 12.541, "b": 3.683, "c": 8.18, "beta": 126.27}, "sites": [["Cd", "2a", 0, 0, 0], ["Sn", "2a", 0.1789, 0, 0.7738], ["Sn", "2a", 0.818, 0, 0.2153], ["O", "2a", 0.1997, 0, 0.0573], ["O", "2a", 0.7975, 0, 0.9346], ["Br", "2a", 0.4114, 0, 0.6929], ["Cl", "2a", 0.5767, 0, 0.277]], "relaxed_in": "r²SCAN+rVV10", "starting_structure": "a calculated one from the Open Quantum Materials Database"}, "values": {"sites": {"Cd": {"Vzz_1e21_V_per_m2": -7.31, "asymmetry": 0.33}, "Sn1": {"Vzz_1e21_V_per_m2": -24.1, "asymmetry": 0.59}, "Sn2": {"Vzz_1e21_V_per_m2": -25.6, "asymmetry": 0.63}, "O1": {"Vzz_1e21_V_per_m2": -1.2, "asymmetry": 0.92, "isotope": "17O", "quadrupole_coupling_size_MHz": 0.743, "highest_NQR_line_MHz": 0.199}, "O2": {"Vzz_1e21_V_per_m2": -1.43, "asymmetry": 0.54, "isotope": "17O", "quadrupole_coupling_size_MHz": 0.882, "highest_NQR_line_MHz": 0.252}, "Br": {"Vzz_1e21_V_per_m2": 7.56, "asymmetry": 0.11, "isotope": "79Br", "quadrupole_coupling_size_MHz": 56.4, "highest_NQR_line_MHz": 28.3}, "Cl": {"Vzz_1e21_V_per_m2": -3.36, "asymmetry": 0.43, "Vzz_axis": "at 80° to its shortest bond (to Cd)", "isotope": "35Cl", "quadrupole_coupling_size_MHz": 6.64, "highest_NQR_line_MHz": 3.42}}}, "ground_state": {"method": "r²SCAN+rVV10", "program": "dft", "energy_above_hull_meV_per_atom": 60, "magnetic_order": "none"}, "notes_on_the_results": {"notes": ["By Löwdin's projections, Cl's p orbital along the axis of Vzz holds 1.88 electrons, and the two across it 1.86 each on average. These counts move charge from anions to cations, so they compare only between sites with like neighbours, and to about 0.03 electron. In our tests an imbalance of under 0.2 electron followed the gradient poorly.", "Where the asymmetry is near 1, Vzz's sign and axis say little."]}, "run_times": {"this_property": ["r²SCAN+rVV10 single point with electric field gradients (7 atoms, 240 k-points): 45 s on 4 vCPUs (Intel Xeon).", "r²SCAN+rVV10 single point (7 atoms, 240 k-points): 49 s on 4 vCPUs (Intel Xeon).", "Together these used 6.3 vCPU-minutes."]}}